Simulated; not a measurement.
{"material": "Sn(100) on SrVO₃(110) (cubic perovskite structure)", "family": "metal films on metallic oxides", "design": {"metal": "Sn(100)", "substrate": "SrVO3(110)"}, "interface": "Sn(100) on SrVO₃(110) (cubic perovskite structure)", "metal_structure": "β-tin", "model": "A clean film on a clean face, at 0 K. It is strained to a common cell with at least six of its atoms to a layer, and never to a smaller one or a multiple of that, even where the two lattices match, so it usually meets the face at many different sites. The work of adhesion is the work to part them, or twice the metal's surface energy if that is less. The contact angle follows from it by the Young–Dupré equation.", "method": "r²SCAN+rVV10 with PAW at 450 eV, in the DFT code. The learned potential PET-MAD searched for the face's reconstruction and the film's placing, and DFT relaxed the lowest that it found, with the ceramic's lower half held and the film's outer layers rigid. There is no dipole correction. Each material's crystal and surface energy, and an insulator's band edges, were calculated once beforehand, and aren't among this design's timed runs.", "check_against_measurements": {"summary": "No measurement of wetting was found for these crystals, so the values are unchecked. On insulating oxides and halides, the same method's changes were 0.73 J/m² off, against 0.84 for predicting none.", "properties": {}}, "warnings": ["This face is polar, so half of its outermost plane was moved to the slab's other side. A real one may be compensated otherwise."], "caution": "Some of these results are doubtful; see the notes after them.", "work_of_adhesion_J_per_m2": 0.66, "work_to_part_J_per_m2": 0.66, "work_to_part_before_sides_relax_J_per_m2": 1.02, "work_to_part_by_PET_MAD_J_per_m2": 0.26, "given_back_as_sides_relax_J_per_m2": {"film": 0.1, "ceramic": 0.27}, "contact_angle_degrees": 84, "metal_surface_energy_J_per_m2": 0.59, "ceramic_surface_energy_mean_of_both_faces_J_per_m2": 1.66, "first_layer_above_highest_ceramic_atom_angstrom": 2.03, "first_layer_to_nearest_ceramic_atom": {"Sn–O": {"least_angstrom": 2.14, "mean_angstrom": 2.87, "film_atoms": 12, "film_atoms_near_the_least": 4, "near_means_within_angstrom": 0.35}, "Sn–V": {"least_angstrom": 3.09, "mean_angstrom": 3.85, "film_atoms": 12, "film_atoms_near_the_least": 1, "near_means_within_angstrom": 0.35}, "Sn–Sr": {"least_angstrom": 3.52, "mean_angstrom": 3.88, "film_atoms": 12, "film_atoms_near_the_least": 8, "near_means_within_angstrom": 0.35}}, "in_the_top_angstrom_of_a_cell_of_the_bare_face": "1 O", "area_angstrom2": 103.1, "film_principal_strains": [-0.012, -0.0608], "angle_as_laid_between_film_shortest_in_plane_bond_and_face_shortest_repeat_degrees": 38.9, "k_mesh": [3, 3, 1], "crystals": ["SrVO₃ is indexed in Pm-3m, with a = 3.818 Å, as DFT relaxed it. It started from the Crystallography Open Database's entry 1512117, which PET-MAD relaxed first."], "structure_relaxed_by_PET_MAD": {"cell_angstrom": [[-5.399, -7.636, 0.0], [10.798, -3.818, 0.0], [0.0, 0.0, 32.738]], "elements": ["O", "O", "O", "O", "O", "V", "V", "V", "V", "V", "O", "O", "O", "O", "O", "Sr", "Sr", "Sr", "Sr", "Sr", "O", "O", "O", "O", "O", "O", "O", "O", "O", "O", "V", "V", "V", "V", "V", "O", "O", "O", "O", "O", "Sr", "Sr", "Sr", "Sr", "Sr", "O", "O", "O", "O", "O", "O", "O", "O", "O", "O", "V", "V", "V", "V", "V", "O", "O", "O", "O", "O", "Sr", "Sr", "Sr", "Sr", "Sr", "O", "O", "O", "O", "O", "O", "O", "O", "O", "O", "V", "V", "V", "V", "V", "O", "O", "O", "O", "O", "Sr", "Sr", "Sr", "Sr", "Sr", "O", "O", "O", "O", "O", "Sn", "Sn", "Sn", "Sn", "Sn", "Sn", "Sn", "Sn", "Sn", "Sn", "Sn", "Sn", "Sn", "Sn", "Sn", "Sn", "Sn", "Sn", "Sn", "Sn", "Sn", "Sn", "Sn", "Sn", "Sn", "Sn", "Sn", "Sn", "Sn", "Sn", "Sn", "Sn", "Sn", "Sn", "Sn", "Sn", "Sn", "Sn", "Sn", "Sn", "Sn", "Sn", "Sn", "Sn", "Sn", "Sn", "Sn", "Sn"], "positions_angstrom": [[4.111, -5.726, 5.5], [-1.288, -5.726, 5.5], [4.111, -1.908, 5.5], [-1.288, -1.908, 5.5], [4.111, -9.543, 5.5], [2.874, -5.718, 6.653], [-2.525, -5.718, 6.653], [2.874, -1.9, 6.653], [8.273, -5.718, 6.653], [2.874, -9.536, 6.653], [2.576, -7.637, 6.605], [-2.823, -7.637, 6.605], [2.576, -3.819, 6.605], [7.975, -7.637, 6.605], [7.975, -3.819, 6.605], [5.385, -7.632, 6.672], [-0.014, -7.632, 6.672], [5.385, -3.814, 6.672], [-0.014, -3.814, 6.672], [10.784, -3.814, 6.672], [3.929, -5.727, 8.088], [-1.47, -5.727, 8.088], [3.929, -1.909, 8.088], [9.328, -5.727, 8.088], [3.929, -9.545, 8.088], [1.218, -5.727, 7.831], [6.618, -9.544, 7.831], [1.218, -1.909, 7.831], [6.618, -5.727, 7.831], [1.218, -9.544, 7.831], [5.38, -5.728, 9.356], [-0.019, -5.728, 9.356], [5.38, -1.91, 9.356], [-0.019, -1.91, 9.356], [5.38, -9.545, 9.356], [5.389, -7.635, 9.327], [-0.011, -7.635, 9.327], [5.389, -3.817, 9.327], [-0.011, -3.817, 9.327], [10.788, -3.817, 9.327], [2.634, -7.636, 9.336], [-2.765, -7.636, 9.336], [2.634, -3.818, 9.336], [8.033, -7.636, 9.336], [8.033, -3.818, 9.336], [1.35, -5.727, 10.686], [-4.049, -5.727, 10.686], [1.35, -1.909, 10.686], [6.749, -5.727, 10.686], [1.35, -9.545, 10.686], [4.049, -5.727, 10.686], [-1.35, -5.727, 10.686], [4.049, -1.909, 10.686], [-1.35, -1.909, 10.686], [4.049, -9.545, 10.686], [2.689, -5.734, 12.051], [-2.721, -5.738, 12.034], [2.691, -1.909, 12.031], [8.058, -5.731, 12.024], [2.679, -9.524, 12.04], [2.688, -7.629, 12.05], [-2.712, -7.642, 12.061], [2.7, -3.821, 12.07], [8.107, -7.64, 12.05], [8.092, -3.812, 12.063], [5.337, -7.631, 12.046], [-0.052, -7.636, 12.029], [5.352, -3.83, 12.038], [-0.046, -3.833, 11.994], [10.748, -3.798, 11.999], [3.97, -5.734, 13.552], [-1.449, -5.783, 13.545], [3.97, -1.909, 13.556], [9.355, -5.732, 13.507], [3.942, -9.485, 13.543], [1.272, -5.752, 13.343], [6.651, -9.514, 13.294], [1.31, -1.923, 13.353], [6.668, -5.738, 13.322], [1.27, -9.528, 13.348], [5.52, -5.725, 14.744], [0.091, -5.713, 14.69], [0.103, -9.54, 14.709], [0.06, -1.912, 14.608], [5.537, -9.555, 14.711], [5.347, -7.598, 14.829], [-0.058, -7.64, 14.822], [5.35, -3.839, 14.772], [-0.096, -3.837, 14.678], [10.732, -3.817, 14.658], [2.676, -7.612, 14.842], [-2.734, -7.667, 14.834], [2.687, -3.826, 14.753], [8.061, -7.663, 14.709], [8.092, -3.783, 14.688], [1.397, -5.645, 15.978], [-4.022, -5.752, 15.896], [1.094, -1.936, 16.052], [7.108, -5.709, 15.88], [1.378, -9.625, 15.999], [2.305, -13.316, 17.917], [8.922, -13.906, 18.039], [4.312, -10.81, 18.067], [10.593, -11.373, 18.428], [0.703, -15.931, 18.383], [6.942, -16.578, 18.081], [5.725, -13.678, 18.062], [1.15, -10.376, 18.037], [7.416, -11.123, 18.533], [2.965, -8.0, 18.528], [3.801, -16.22, 18.013], [-0.856, -13.153, 17.761], [3.974, -15.997, 20.994], [-0.568, -12.909, 20.837], [5.765, -13.486, 21.374], [1.21, -10.372, 21.364], [7.598, -10.921, 21.413], [3.053, -7.765, 21.376], [2.39, -13.455, 21.375], [8.751, -14.065, 21.055], [4.177, -10.939, 21.042], [10.544, -11.521, 21.336], [6.002, -8.38, 21.356], [6.944, -16.58, 21.367], [2.725, -13.023, 24.304], [9.024, -13.659, 24.304], [4.525, -10.478, 24.304], [10.824, -11.114, 24.304], [0.926, -15.568, 24.304], [7.225, -16.205, 24.304], [5.425, -13.978, 24.304], [0.926, -10.796, 24.304], [7.225, -11.432, 24.304], [2.726, -8.251, 24.304], [3.625, -16.523, 24.304], [-0.874, -13.341, 24.304], [4.075, -15.886, 27.238], [-0.424, -12.705, 27.238], [5.875, -13.341, 27.238], [1.376, -10.16, 27.238], [7.675, -10.796, 27.238], [3.175, -7.614, 27.238], [2.276, -13.659, 27.238], [8.575, -14.296, 27.238], [4.075, -11.114, 27.238], [10.374, -11.75, 27.238], [5.875, -8.569, 27.238], [6.775, -16.841, 27.238]]}, "structure_relaxed_by_DFT": {"cell_angstrom": [[-5.399, -7.636, 0.0], [10.798, -3.818, 0.0], [0.0, 0.0, 32.738]], "elements": ["O", "O", "O", "O", "O", "V", "V", "V", "V", "V", "O", "O", "O", "O", "O", "Sr", "Sr", "Sr", "Sr", "Sr", "O", "O", "O", "O", "O", "O", "O", "O", "O", "O", "V", "V", "V", "V", "V", "O", "O", "O", "O", "O", "Sr", "Sr", "Sr", "Sr", "Sr", "O", "O", "O", "O", "O", "O", "O", "O", "O", "O", "V", "V", "V", "V", "V", "O", "O", "O", "O", "O", "Sr", "Sr", "Sr", "Sr", "Sr", "O", "O", "O", "O", "O", "O", "O", "O", "O", "O", "V", "V", "V", "V", "V", "O", "O", "O", "O", "O", "Sr", "Sr", "Sr", "Sr", "Sr", "O", "O", "O", "O", "O", "Sn", "Sn", "Sn", "Sn", "Sn", "Sn", "Sn", "Sn", "Sn", "Sn", "Sn", "Sn", "Sn", "Sn", "Sn", "Sn", "Sn", "Sn", "Sn", "Sn", "Sn", "Sn", "Sn", "Sn", "Sn", "Sn", "Sn", "Sn", "Sn", "Sn", "Sn", "Sn", "Sn", "Sn", "Sn", "Sn", "Sn", "Sn", "Sn", "Sn", "Sn", "Sn", "Sn", "Sn", "Sn", "Sn", "Sn", "Sn"], "positions_angstrom": [[4.111, -5.726, 5.5], [-1.288, -5.726, 5.5], [4.111, -1.908, 5.5], [-1.288, -1.908, 5.5], [4.111, -9.543, 5.5], [2.874, -5.718, 6.653], [-2.525, -5.718, 6.653], [2.874, -1.9, 6.653], [8.273, -5.718, 6.653], [2.874, -9.536, 6.653], [2.576, -7.637, 6.605], [-2.823, -7.637, 6.605], [2.576, -3.819, 6.605], [7.975, -7.637, 6.605], [7.975, -3.819, 6.605], [5.385, -7.632, 6.672], [-0.014, -7.632, 6.672], [5.385, -3.814, 6.672], [-0.014, -3.814, 6.672], [10.784, -3.814, 6.672], [3.929, -5.727, 8.088], [-1.47, -5.727, 8.088], [3.929, -1.909, 8.088], [9.328, -5.727, 8.088], [3.929, -9.545, 8.088], [1.218, -5.727, 7.831], [6.618, -9.544, 7.831], [1.218, -1.909, 7.831], [6.618, -5.727, 7.831], [1.218, -9.544, 7.831], [5.38, -5.728, 9.356], [-0.019, -5.728, 9.356], [5.38, -1.91, 9.356], [-0.019, -1.91, 9.356], [5.38, -9.545, 9.356], [5.389, -7.635, 9.327], [-0.011, -7.635, 9.327], [5.389, -3.817, 9.327], [-0.011, -3.817, 9.327], [10.788, -3.817, 9.327], [2.634, -7.636, 9.336], [-2.765, -7.636, 9.336], [2.634, -3.818, 9.336], [8.033, -7.636, 9.336], [8.033, -3.818, 9.336], [1.35, -5.727, 10.686], [-4.049, -5.727, 10.686], [1.35, -1.909, 10.686], [6.749, -5.727, 10.686], [1.35, -9.545, 10.686], [4.049, -5.727, 10.686], [-1.35, -5.727, 10.686], [4.049, -1.909, 10.686], [-1.35, -1.909, 10.686], [4.049, -9.545, 10.686], [2.695, -5.735, 12.04], [-2.713, -5.737, 12.022], [2.705, -1.91, 12.02], [8.058, -5.733, 12.019], [2.691, -9.525, 12.03], [2.69, -7.63, 12.034], [-2.712, -7.642, 12.044], [2.706, -3.826, 12.059], [8.111, -7.64, 12.036], [8.086, -3.811, 12.052], [5.341, -7.632, 12.05], [-0.043, -7.636, 12.039], [5.364, -3.829, 12.039], [-0.035, -3.834, 11.995], [10.757, -3.802, 12.002], [3.972, -5.745, 13.558], [-1.448, -5.787, 13.535], [3.974, -1.903, 13.532], [9.356, -5.726, 13.493], [3.939, -9.484, 13.524], [1.27, -5.759, 13.341], [6.643, -9.51, 13.276], [1.315, -1.925, 13.349], [6.666, -5.75, 13.312], [1.268, -9.516, 13.346], [5.509, -5.731, 14.748], [0.092, -5.719, 14.696], [0.102, -9.555, 14.707], [0.059, -1.921, 14.594], [5.547, -9.559, 14.702], [5.347, -7.626, 14.826], [-0.059, -7.638, 14.833], [5.36, -3.835, 14.74], [-0.086, -3.828, 14.644], [10.738, -3.814, 14.616], [2.664, -7.626, 14.832], [-2.73, -7.677, 14.803], [2.676, -3.828, 14.726], [8.062, -7.662, 14.678], [8.087, -3.782, 14.672], [1.392, -5.635, 15.977], [-3.996, -5.774, 15.863], [1.03, -1.917, 16.067], [7.123, -5.716, 15.854], [1.36, -9.628, 16.007], [2.363, -13.287, 17.893], [8.942, -13.781, 17.826], [4.339, -10.638, 17.828], [10.661, -11.34, 18.469], [0.743, -15.85, 18.402], [6.964, -16.465, 18.095], [5.602, -13.647, 18.078], [1.148, -10.411, 18.078], [7.384, -11.115, 18.475], [2.94, -7.944, 18.471], [3.807, -16.349, 17.833], [-0.868, -13.12, 17.664], [3.953, -16.04, 20.828], [-0.589, -12.927, 20.719], [5.712, -13.529, 21.297], [1.163, -10.41, 21.263], [7.533, -10.98, 21.342], [3.032, -7.799, 21.331], [2.414, -13.41, 21.279], [8.749, -14.036, 20.844], [4.171, -10.902, 20.83], [10.542, -11.489, 21.342], [6.038, -8.338, 21.313], [6.966, -16.536, 21.272], [2.719, -13.02, 24.249], [9.018, -13.657, 24.249], [4.519, -10.475, 24.249], [10.818, -11.112, 24.249], [0.92, -15.566, 24.249], [7.219, -16.202, 24.249], [5.419, -13.975, 24.249], [0.92, -10.793, 24.249], [7.219, -11.43, 24.249], [2.719, -8.248, 24.249], [3.619, -16.52, 24.249], [-0.88, -13.339, 24.249], [4.069, -15.884, 27.182], [-0.43, -12.702, 27.182], [5.869, -13.339, 27.182], [1.37, -10.157, 27.182], [7.669, -10.794, 27.182], [3.169, -7.612, 27.182], [2.27, -13.657, 27.182], [8.569, -14.293, 27.182], [4.069, -11.112, 27.182], [10.368, -11.748, 27.182], [5.869, -8.566, 27.182], [6.769, -16.838, 27.182]]}, "notes_on_the_results": {"known_limit": "The work to part is the strained film's, while the metal's surface energy is the unstrained one. The contact angle, the cap on the work of adhesion and any interface energy therefore mix the two, and may be biased where the strain changes the film's area by over 5%, as it does in this cell. The size of that bias wasn't calculated. There is no Hubbard U, and no spin unless the metal is a magnet, so the oxide's metal ions at the cut face may be poorly described. "}, "run_times": ["search of a film's placings with PET-MAD (148 atoms): 104 s on 16 vCPUs (AMD EPYC).", "r²SCAN+rVV10 relaxation of a slab, 5 runs (48 to 148 atoms): 71 to 896 s each on 16 vCPUs (AMD EPYC, Intel Xeon)."]}